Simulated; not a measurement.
{"step": "Ir(C2H4)2(acac)* → Ir(C2H4)(acac)* + C2H4*", "abbreviations": {"acac": "acetylacetonate, C5H7O2"}, "face": "Ir(100)", "about": "Part of a network of reactions for the thermal atomic layer deposition of Ir on itself. The slab was cut from the crystal at rev-vdW-DF2's lattice (a = 3.859 Å), and is 7.7 Å thick, with its lowest 60% of atoms held. In rev-vdW-DF2 its surface energy is 22% above that of the lowest face that was tried, (111). In rev-vdW-DF2's tests of this slab with Cl, CO and an adatom, a finer k-mesh than the energies' moved an energy of adsorption by up to 0.009 eV (0.5%), a wider cell (where the site was the same) by 0.02 eV (0.9%), and more held layers by 0.06 eV (3.3%), where the percentages are of those energies' mean size. This face is as it was cut. A real clean Ir(100) takes on a denser, nearly hexagonal top layer, which many adsorbates undo, and which wasn't calculated.", "method": "Plane-wave PAW DFT in our DFT code. rev-vdW-DF2 made the structures and vibrations, from starts that learned potentials proposed, and r²SCAN+rVV10, optB88-vdW and RPBE are single points on those structures. optB88-vdW is close kin to rev-vdW-DF2, so their agreement shows little, and RPBE has no dispersion, so it binds large fragments too weakly. A star marks what is adsorbed. Each fragment is alone in its cell on a clean face, where a film that grows is crowded and rough. Energies are electronic, with no zero-point energy unless they say so. The slab is Ir125, with its lowest 75 atoms held, in a cell of 1.86 nm² by 25 Å, with a dipole correction. Its k-mesh is 2×2 shifted for structures and 3×3 shifted for energies, which are extrapolated from a Gaussian smearing of 0.2 eV. Each energy had a search for lower electronic states. rev-vdW-DF2's also tested for a magnet, and the other methods have spin only where it found one. Wavenumbers are with the slab held still, so by the reduced mass the stretch of a bond to one of its atoms is too low, by up to about half where that atom is much the lighter. Reactants and products are each at their lowest found, and apart, from runs that aren't among those timed here. For a metal complex that any cycle doses, a whole silane, H2, O2, O3 and N2O, that is only among the forms in which it lands from the gas. Free molecules and solids were relaxed in rev-vdW-DF2 too, in cells and meshes of their own, and each method has one cutoff for them and the slab. Atoms count as bonded within 1.22 times the sum of their covalent radii plus 0.1 Å, and hollows of different stacking aren't told apart.", "search": "The learned potential PET-MAD began 32 scans, and refined the lowest, which it also tried at 24 other places. Another learned potential climbed from 32 copies of the lowest tops. DFT tried 2 of the lowest paths, and a lower one may exist. Moves between sites and conformers are taken to be faster than the step. One calculator jumped between all these structures, which is the likely cause of any warning on its trajectory's energy.", "known_errors": ["Against 15 barriers of small molecules on Ru, Rh, Ir and NiAl, derived from measurements (three are those of functionals that match molecular beams, one of them RPBE), the mean absolute error was 0.41 eV (46% of the mean size) in rev-vdW-DF2, 0.50 (55%) in r²SCAN+rVV10, 0.35 (39%) in optB88-vdW and 0.16 (18%) in RPBE. On average rev-vdW-DF2 put the 7 from the gas 0.56 eV (77%) too low, the 5 splittings on the surface 0.29 eV (31%) too low and the 3 recombinations 0.28 eV (22%) too high. In rev-vdW-DF2, 29 differences between them of over 0.2 eV (0.87 on average) were 58% off, and 86% had the right sign. So rev-vdW-DF2 missed our pass mark (0.2 eV and 25%, with differences under 50% off and 85% right in sign). RPBE met it. Trends between faces are barely tested. No measured case had a halogen, a precursor or a large ligand, or was on Mo or a silicide.", "In all 26 whole reactions that were checked against tabulated enthalpies (of metal halides, carbonyls and RuO₄), all four methods put the way from the gaseous precursor to the film too far uphill, by a mean 1.6 to 1.9 eV a molecule (47% to 57% of the mean size). Their spread doesn't show this error, and how it's shared among the steps is unknown.", "A random 162 steps were searched again on PET-MAD alone, about three times as hard and from another seed. In rev-vdW-DF2 its top was over 0.1 eV lower (about 14% of a typical barrier) in 24, and that much higher in 11. Only 10 of the lower ones were converged saddles that lead to the products, and those were at most 0.5 eV lower.", "As a test of the program alone, VASP made r²SCAN+rVV10 single points on the same structures for 1099 steps of smaller fragments without spin. Its barriers differed from our DFT code's by a mean 0.004 eV (0.6% of their mean size), and by at most 0.03."], "outcome": "The top is a saddle that was converged on DFT's forces, with a negative curvature along its mode. DFT relaxations from its two sides gave the structures before and after it. Those could stop at 0.05 eV/Å, so either may be a shelf and no true minimum.", "top_above_the_reactants_eV": {"rev-vdW-DF2": 0.16, "r²SCAN+rVV10": 0.19, "optB88-vdW": 0.15, "RPBE": 0.16, "range": "0.04 eV, 24% of their mean size (0.04 eV without RPBE)"}, "top_above_the_free_molecule_eV": {"rev-vdW-DF2": -3.43, "r²SCAN+rVV10": -4.09, "optB88-vdW": -3.31, "RPBE": -0.51, "range": "3.58 eV, 126% of their mean size (0.78 eV without RPBE)", "signs": "agree"}, "reaction_energy_eV": {"rev-vdW-DF2": -1.24, "r²SCAN+rVV10": -1.31, "optB88-vdW": -1.21, "RPBE": -1.39, "range": "0.18 eV, 14% of their mean size (0.10 eV without RPBE)", "signs": "agree"}, "rates": {"about": "By transition-state theory, at kT/h over the highest in free energy of the top and the two sides, with no tunnelling, diffusion or count of equivalent paths. Where two fragments meet, a constant is per site, and is to be multiplied by both coverages. The adsorbate's atoms vibrate harmonically on a rigid slab, with imaginary modes and those under 50 cm⁻¹ raised to that, which understates the entropy of what is loosely bound.", "°C": [200, 300, 400], "forward": {"rev-vdW-DF2_zero_point_change_to_the_top_eV": -0.04, "rev-vdW-DF2_prefactor_over_the_top_at_300_°C_per_s": "1.2e+13", "log10_rate_constant_per_s": {"rev-vdW-DF2": [11.7, 12.0, 12.2], "r²SCAN+rVV10": [11.3, 11.7, 12.0], "optB88-vdW": [11.8, 12.1, 12.3], "RPBE": [11.7, 12.0, 12.2], "range": [0.5, 0.4, 0.3], "range_without_RPBE": [0.5, 0.4, 0.3]}}, "backward": {"rev-vdW-DF2_zero_point_change_to_the_top_eV": -0.01, "rev-vdW-DF2_prefactor_over_the_top_at_300_°C_per_s": "4.9e+12", "log10_rate_constant_per_s": {"rev-vdW-DF2": [-2.2, 0.5, 2.3], "r²SCAN+rVV10": [-3.2, -0.4, 1.5], "optB88-vdW": [-1.7, 0.9, 2.6], "RPBE": [-3.7, -0.8, 1.2], "range": [2.0, 1.7, 1.4], "range_without_RPBE": [1.5, 1.3, 1.1]}}, "from_the_gas": {"about": "Of an ideal gas that is trapped at every collision, and then either leaves or takes this step, on 15 sites a nm².", "collisions_per_site_and_s_at_10_Pa": [4300.0, 3900.0, 3600.0], "log10_chance_per_collision": {"rev-vdW-DF2": [0.0, 0.0, 0.0], "r²SCAN+rVV10": [0.0, 0.0, 0.0], "optB88-vdW": [0.0, 0.0, 0.0], "RPBE": [-0.9, -1.9, -2.6], "range": [0.9, 1.9, 2.6], "range_without_RPBE": [0.0, 0.0, 0.0]}}}, "in_rev-vdW-DF2": {"apart": {"Ir(C2H4)2(acac)*": "Ir to 4 Ir; C to 1 Ir (×3); H to 1 Ir; O to 1 Ir", "Ir(C2H4)(acac)*": "Ir to 4 Ir; C to 1 Ir (×2); O to 1 Ir (×2); C to 2 Ir", "C2H4*": "C to 1 Ir (×2)"}, "along_the_path": {"before": {"eV_against_the_top_on_the_structures_mesh": -0.04, "parting_Ir1–C2_Å": 2.17, "bonded": "Ir to 4 Ir; C to 1 Ir (×3); O to 1 Ir"}, "top": {"eV_against_the_top_on_the_structures_mesh": 0.0, "parting_Ir1–C2_Å": 2.31, "bonded": "Ir to 4 Ir; C to 1 Ir (×4); O to 1 Ir"}, "after": {"eV_against_the_top_on_the_structures_mesh": -0.39, "parting_Ir1–C2_Å": 3.07, "bonded": "Ir to 4 Ir; C to 1 Ir (×4); O to 1 Ir"}}, "at_the_top": {"bonds_to_the_slab_Å": {"Ir1–Ir(s)": [2.62, 2.69, 2.7, 2.85], "C2–Ir(s)": [2.31], "C5–Ir(s)": [2.14], "C20–Ir(s)": [2.21], "C22–Ir(s)": [2.16], "O27–Ir(s)": [2.05]}, "own_bonds_Å": {"Ir1–C2": 2.31, "C2–C5": 1.53, "Ir1–C8": 2.23, "Ir1–C11": 2.18, "C8–C11": 1.41, "C14–C18": 1.51, "Ir1–O19": 2.19, "C18–O19": 1.27, "C18–C20": 1.46, "C20–C22": 1.51, "C22–C23": 1.52, "Ir1–O27": 2.19, "C22–O27": 1.43}, "bader_charge_e": -0.29, "bader_charges_e": {"Ir1": 0.57, "C2": -0.22, "C5": -0.12, "C8": -0.1, "C11": -0.1, "C14": 0.01, "C18": 0.81, "O19": -1.08, "C20": -0.12, "C22": 0.35, "C23": 0.03, "O27": -0.91}, "work_function_eV": {"clean": 5.81, "with_it": 4.7}, "d_band_centre_of_the_bonded_atoms_when_clean_eV": -2.03, "largest_move_of_a_slab_atom_Å": 0.09, "wavenumbers_cm-1": "149i 66 78 82 89 105 121 127 129 142 160 166 177 182 214 224 245 260 306 322 339 376 408 441 460 464 484 534 552 598 636 661 719 738 805 826 878 914 917 934 945 968 984 990 1000 1009 1021 1039 1071 1125 1169 1181 1186 1191 1334 1335 1336 1343 1344 1398 1411 1413 1420 1422 1463 1470 2895 2901 2916 2938 2956 2981 2991 2996 3005 3012 3023 3027 3046 3088 3112", "structure_Å": "Ir1 0.00 0.00 1.92; C2 -1.67 -1.53 2.36; H3 -1.34 -2.57 2.48; H4 -1.51 -1.03 3.33; C5 -3.17 -1.39 2.07; H6 -3.55 -0.43 2.44; H7 -3.70 -2.23 2.56; C8 1.51 -1.24 3.00; H9 1.27 -2.31 2.96; H10 2.53 -0.98 2.69; C11 0.82 -0.40 3.90; H12 1.29 0.52 4.25; H13 0.06 -0.81 4.58; C14 -2.61 3.30 3.45; H15 -2.46 3.29 4.54; H16 -2.74 4.33 3.10; H17 -3.52 2.72 3.24; C18 -1.43 2.64 2.80; O19 -1.36 1.38 2.96; C20 -0.45 3.48 2.12; H21 -0.54 4.51 2.49; C22 1.02 3.12 2.02; C23 1.88 3.78 3.09; H24 1.58 3.40 4.09; H25 1.76 4.87 3.07; H26 2.94 3.54 2.93; O27 1.35 1.73 2.01; Ir(s) -1.22 -1.56 0.09; Ir(s) -1.27 1.16 -0.06; Ir(s) 1.49 -1.57 0.07; Ir(s) 1.54 1.17 0.05; Ir(s) -3.92 -1.55 0.07; Ir(s) -1.23 3.86 0.08; Ir(s) 1.49 3.88 0.06"}}, "notes": ["Whatever has over nine atoms other than H is in a wider cell than the rest. Each energy is taken against its own cell's clean slab."], "doubts": ["Some of these results are doubtful; see the notes after them."], "notes_on_the_results": {"doubts": ["On PET-MAD the molecule broke as it landed in 34 of 112 tries, so it probably also has a faster way to split than this one."]}, "run_times": ["a search for a fragment's poses with the learned potential PET-MAD (152 atoms): 2,824 s on 16 vCPUs (AMD EPYC).", "a search for a step's saddles with the learned potential PET-MAD (152 atoms): 2,388 s on 16 vCPUs (AMD EPYC).", "rev-vdW-DF2 search for a saddle and its ends in our DFT code, with the learned potential PET-MAD choosing the steps (152 atoms): 3,355 s on 16 vCPUs (Intel Xeon).", "rev-vdW-DF2 relaxation of a slab in our DFT code (125 atoms): 186 s on 16 vCPUs (Intel Xeon).", "a run of our DFT code that needed more memory, 2 runs (125 to 152 atoms): 283 to 450 s each on 16 vCPUs (AMD EPYC, Intel Xeon).", "rev-vdW-DF2 single point on a slab in our DFT code, with a search for lower electronic states, 2 runs (125 to 152 atoms): 489 to 863 s each on 32 vCPUs (AMD EPYC, Intel Xeon).", "r²SCAN+rVV10 single point on a slab in our DFT code, with a search for lower electronic states, 2 runs (125 to 152 atoms): 405 to 452 s each on 16 vCPUs (AMD EPYC).", "optB88-vdW single point on a slab in our DFT code, with a search for lower electronic states, 2 runs (125 to 152 atoms): 155 to 248 s each on 16 vCPUs (AMD EPYC, Intel Xeon).", "RPBE single point on a slab in our DFT code, with a search for lower electronic states, 2 runs (125 to 152 atoms): 220 to 231 s each on 16 vCPUs (AMD EPYC, Intel Xeon).", "rev-vdW-DF2 single point on a slab in our DFT code, with a search for lower electronic states (125 atoms): 291 s on 16 vCPUs (Intel Xeon).", "searches for saddles and their ends with a learned potential, and not DFT (152 atoms): 41 s on one shared H100.", "rev-vdW-DF2 force constants of an adsorbate by finite differences in our DFT code, 5 runs (152 atoms): 1,752 to 3,669 s each on 16 vCPUs (AMD EPYC, Intel Xeon)."]}